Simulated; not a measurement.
{"series": "Reduction of Mo(IV) with 2 × L, at a net charge of 0, to Mo(III), with a proton for each electron", "what_changes": "the ligand L", "about": "These values are gathered from the members' own records, and the series may have further members that aren't given here. A pair of members is compared in the methods that have both. The methods disagree on it if two put it in opposite orders, each by more than any stated margin, and it's otherwise too close to tell if one is within that margin. Signs are counted likewise. A percentage is null where the mean size is within the margin. Agreement between methods doesn't show that they're right.", "quantities": [{"quantity": "standard potential against the hydrogen electrode, in V, with 12 outer waters", "methods_and_checks": ["Single points in def2-TZVPD and SMD water, with any CCSD(T) in a local approximation (DLPNO) and near its basis limit, on B3LYP-D4's structures and vibrations of the lowest forms that a learned potential proposed, at 25 °C. Any CCSD(T) has ωB97M-V's outer waters. All methods share their arrangements, which scatter by about 6 kJ/mol a solute, so small differences between members may be chance. Against 76 potentials that were measured, or follow from measured constants, ωB97M-V's values with 12 outer waters were 0.20 V off on average (34% of their mean size), with a mean error of +0.12. The other methods' average misses were: PBE0-D3(BJ) 0.19, r²SCAN-D4 0.31, CCSD(T) 0.08 (on 12). Between like-charged cases that differ only in the ion or the ligand, the 104 changes were off by 35% of their measured mean size, and 96% of the 83 of 0.2 V or more had the right sign. Within one oxidation state, the 46 changes were off by 14% of their measured mean size, and 100% of the 35 of 0.2 V or more had the right sign. The check of ωB97M-V, whose marks were 0.3 V, 50% and 85%, was passed."], "members": [{"member": "chloride", "note": "[MoOCl₂(H₂O)₃] + H⁺ + e⁻ ⇌ [MoCl₂(OH)(H₂O)₃].", "ωB97M-V": 0.22, "PBE0-D3(BJ)": 0.35, "r²SCAN-D4": 0.21}, {"member": "fluoride", "note": "[MoF₂(OH)₂(H₂O)₂] + H⁺ + e⁻ ⇌ [MoF₂(OH)(H₂O)₃].", "ωB97M-V": 0.04, "PBE0-D3(BJ)": 0.0, "r²SCAN-D4": -0.3}], "agreement": {"margin": 0.05, "all methods": {"on_each_member's_sign": {"agree": 1, "disagree": 0, "too_close_to_tell": 1}, "on_each_pair's_order": {"agree": 1, "disagree": 0}}, "PBE0-D3(BJ) against ωB97M-V": {"on_each_member's_sign": {"agree": 1, "disagree": 0, "too_close_to_tell": 1}, "on_each_pair's_order": {"agree": 1, "disagree": 0}, "mean_difference": 0.045, "mean_absolute_difference_as_percent_of_the_mean_size": 65.4, "mean_absolute_difference_in_changes_between_members_as_percent_of_their_mean_size": 94.4}, "r²SCAN-D4 against ωB97M-V": {"on_each_member's_sign": {"agree": 1, "disagree": 0, "too_close_to_tell": 1}, "on_each_pair's_order": {"agree": 1, "disagree": 0}, "mean_difference": -0.175, "mean_absolute_difference_as_percent_of_the_mean_size": 134.6, "mean_absolute_difference_in_changes_between_members_as_percent_of_their_mean_size": 183.3}}}, {"quantity": "standard potential against the hydrogen electrode, in V, with no outer waters", "methods_and_checks": ["Single points in def2-TZVPD and SMD water, with any CCSD(T) in a local approximation (DLPNO) and near its basis limit, on B3LYP-D4's structures and vibrations of the lowest forms that a learned potential proposed, at 25 °C. Each species' form was chosen by ωB97M-V, allowing for outer waters, and so needn't be its lowest without them, or in another method. Against 76 potentials that were measured, or follow from measured constants, ωB97M-V's values with no outer waters were 0.47 V off on average (83% of their mean size), with a mean error of +0.43. The other methods' average misses were: PBE0-D3(BJ) 0.36, r²SCAN-D4 0.27, LC-ωPBE-D3(BJ) 0.44, CCSD(T) 0.29 (on 12). Between like-charged cases that differ only in the ion or the ligand, the 104 changes were off by 29% of their measured mean size, and 99% of the 83 of 0.2 V or more had the right sign. Within one oxidation state, the 46 changes were off by 18% of their measured mean size, and 100% of the 35 of 0.2 V or more had the right sign. The check of ωB97M-V, whose marks were 0.3 V, 50% and 85%, was missed."], "members": [{"member": "chloride", "note": "[MoOCl₂(H₂O)₃] + H⁺ + e⁻ ⇌ [MoCl₂(OH)(H₂O)₃].", "ωB97M-V": 0.03, "PBE0-D3(BJ)": 0.13, "r²SCAN-D4": 0.01, "LC-ωPBE-D3(BJ)": 0.28}, {"member": "fluoride", "note": "[MoF₂(OH)₂(H₂O)₂] + H⁺ + e⁻ ⇌ [MoF₂(OH)(H₂O)₃].", "ωB97M-V": -0.18, "PBE0-D3(BJ)": -0.28, "r²SCAN-D4": -0.57, "LC-ωPBE-D3(BJ)": -0.12}], "agreement": {"margin": 0.05, "all methods": {"on_each_member's_sign": {"agree": 1, "disagree": 0, "too_close_to_tell": 1}, "on_each_pair's_order": {"agree": 1, "disagree": 0}}, "PBE0-D3(BJ) against ωB97M-V": {"on_each_member's_sign": {"agree": 1, "disagree": 0, "too_close_to_tell": 1}, "on_each_pair's_order": {"agree": 1, "disagree": 0}, "mean_difference": 0.0, "mean_absolute_difference_as_percent_of_the_mean_size": 95.2, "mean_absolute_difference_in_changes_between_members_as_percent_of_their_mean_size": 95.2}, "r²SCAN-D4 against ωB97M-V": {"on_each_member's_sign": {"agree": 1, "disagree": 0, "too_close_to_tell": 1}, "on_each_pair's_order": {"agree": 1, "disagree": 0}, "mean_difference": -0.205, "mean_absolute_difference_as_percent_of_the_mean_size": 195.2, "mean_absolute_difference_in_changes_between_members_as_percent_of_their_mean_size": 176.2}, "LC-ωPBE-D3(BJ) against ωB97M-V": {"on_each_member's_sign": {"agree": 1, "disagree": 0, "too_close_to_tell": 1}, "on_each_pair's_order": {"agree": 1, "disagree": 0}, "mean_difference": 0.155, "mean_absolute_difference_as_percent_of_the_mean_size": 147.6, "mean_absolute_difference_in_changes_between_members_as_percent_of_their_mean_size": 90.5}}}]}